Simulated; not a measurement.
{"formula": "La4Cu6MnS10", "space_group": "P-1", "property": "lattice thermal conductivity", "of": {"temperature_K": 300}, "method": {"name": "the phonons' Boltzmann equation with three-phonon, four-phonon and isotope scattering but none by spins, and wave-like tunnelling between branches, on forces from r²SCAN", "program": "The DFT code, phono3py 4.13 and FourPhonon 1.3, with our own scripts for the force constants", "known_error": "In our test of r²SCAN near 300 K on 7 crystals with such strongly damped phonons, it was typically a factor of 1.4 from the measured value, and mostly too low. None of those was a metal or a magnet, or held hydrogen."}, "notes": ["The conductivity is a mean over directions, for the perfect lattice as it is at 0 K, whether or not that survives to this temperature.", "The force constants were fitted to the forces in 70 randomly displaced supercells, with Born charges found by perturbation theory with PBEsol+U, on the crystal as relaxed in that, with a U of 3.9 eV on Mn.", "The forces are those of the antiferromagnetic state that was calculated, at 0 K. Heat that the spins carry is left out, and so is their scattering of phonons. That scattering would lower the lattice's part, above all where the spins are disordered. In our test at 300 K, MnF₂, MnO and MnTe, and NiO and Fe₂O₃ with a U, came out at 0.7 to 1.4 times their measured conductivities, but Cr₂O₃ at 3.4 times.", "The strongest bonds set the cubic forces' share, which says little of a loosely held atom.", "The carriers' medians are weighted by the heat that each mode carries, and that of the free path needn't be the product of the other two. These medians follow whichever modes still carry the heat, so more scattering can raise them.", "Branches are counted from the lowest at each wavevector.", "The phonons' mesh has 245 wavevectors, and a listed mode's share of the heat is that of all its equivalent wavevectors together. The modes nearest Γ also stand for the longer waves that the mesh misses, so their shares, and those of the lowest frequencies, depend on the mesh. The four-phonon rates are sampled at random, so the lifetime and share of a mode that is scattered mostly that way can be far off.", "Tunnelling between branches is in the conductivity, and is left out of the shares of the heat and of the medians.", "An element's sites are numbered in the order in which the structure lists them.", "The heat capacity and the diffusivity too are the vibrations' alone.", "Wavevectors q are in the reciprocal axes of the conventional cell.", "The remaining notes are on the crystal's structure and ground state.", "r²SCAN can choose the wrong magnetic order, or give one to a crystal that really has none."], "caution": "Some of these results are doubtful; see the notes after them.", "structure": {"cell": {"a": 6.604, "b": 7.301, "c": 8.822, "alpha": 83.56, "beta": 74.3, "gamma": 89.86}, "sites": [["La", "2i", 0.2234, 0.426, 0.6722], ["La", "2i", 0.4421, 0.0899, 0.2523], ["Cu", "2i", 0.057, 0.8391, 0.5492], ["Cu", "2i", 0.1671, 0.4041, 0.0734], ["Cu", "2i", 0.2764, 0.7039, 0.1543], ["Mn", "1a", 0, 0, 0], ["S", "2i", 0.0293, 0.9142, 0.283], ["S", "2i", 0.1802, 0.4069, 0.3315], ["S", "2i", 0.1804, 0.6924, 0.9187], ["S", "2i", 0.372, 0.2056, 0.9258], ["S", "2i", 0.41, 0.7707, 0.4997]], "relaxed_in": "r²SCAN", "starting_structure": "a measured one from the Crystallography Open Database"}, "values": {"conductivity_W_per_m_K": 0.83, "conductivity_by_axis_W_per_m_K": {"a": 0.77, "b": 0.9, "c": 0.85}, "principal_conductivities_W_per_m_K": [0.74, 0.82, 0.94], "isotopically_pure_conductivity_W_per_m_K": 0.84, "conductivity_in_100_nm_grains_W_per_m_K": 0.73, "conductivity_by_axis_within_one_100_nm_grain_W_per_m_K": {"a": 0.65, "b": 0.8, "c": 0.74}, "frequency_below_which_heat_is_carried_in_100_nm_grains_cm-1": {"50%": 38, "90%": 114}, "percent_of_heat_by_the_lowest_three_branches_in_100_nm_grains": 76, "lattice_thermal_diffusivity_mm2_per_s": 0.42, "isochoric_heat_capacity_MJ_per_m3_K": 2.0, "heat_carriers": {"median_free_path_nm": 20, "median_speed_km_per_s": 2.4, "median_lifetime_ps": 6.6, "percent_of_heat_capacity_that_carries_half_the_heat": 0.25}, "frequency_below_which_heat_is_carried_cm-1": {"50%": 34, "90%": 101}, "percent_of_heat_by_frequency_cm-1": {"0 to 20": 15, "20 to 40": 48, "40 to 60": 20, "60 to 80": 4, "80 to 100": 3, "100 to 120": 3, "120 to 140": 2, "140 to 160": 1, "over 160": 4}, "percent_of_heat_by_branch": {"1": 31, "2": 29, "3": 21, "4": 1, "5": 1, "6": 1, "7 to 63": 16}, "modes_that_carry_the_most_heat": [{"branch": 3, "at": "q = (1/7, 0, 0)", "equivalent_wavevectors": 2, "frequency_cm-1": 32, "speed_km_per_s": 4.0, "lifetime_ps": 10, "percent_of_heat": 4.8}, {"branch": 1, "at": "q = (1/7, 0, 0)", "equivalent_wavevectors": 2, "frequency_cm-1": 18, "speed_km_per_s": 2.4, "lifetime_ps": 29, "percent_of_heat": 4.8}, {"branch": 3, "at": "q = (1/7, 0, 1/5)", "equivalent_wavevectors": 2, "frequency_cm-1": 43, "speed_km_per_s": 4.3, "lifetime_ps": 8.0, "percent_of_heat": 4.3}, {"branch": 3, "at": "q = (0, 0, 1/5)", "equivalent_wavevectors": 2, "frequency_cm-1": 38, "speed_km_per_s": 4.6, "lifetime_ps": 6.8, "percent_of_heat": 4.3}, {"branch": 1, "at": "q = (0, 1/7, 0)", "equivalent_wavevectors": 2, "frequency_cm-1": 18, "speed_km_per_s": 2.7, "lifetime_ps": 20, "percent_of_heat": 3.6}, {"branch": 1, "at": "q = (0, 0, 1/5)", "equivalent_wavevectors": 2, "frequency_cm-1": 19, "speed_km_per_s": 2.4, "lifetime_ps": 18, "percent_of_heat": 3.1}, {"branch": 2, "at": "q = (0, 1/7, 0)", "equivalent_wavevectors": 2, "frequency_cm-1": 19, "speed_km_per_s": 3.0, "lifetime_ps": 14, "percent_of_heat": 3.0}, {"branch": 2, "at": "q = (0, 0, 1/5)", "equivalent_wavevectors": 2, "frequency_cm-1": 23, "speed_km_per_s": 2.7, "lifetime_ps": 13, "percent_of_heat": 2.9}], "heat_capacity_weighted_anharmonic_linewidth_percent_of_frequency": 7.8, "cubic_forces_at_classical_thermal_displacements_percent_of_harmonic": 22, "four_phonon_percent_of_heat_carrying_phonons_scattering": 18, "tunnelling_percent_of_conductivity": 36}, "ground_state": {"method": "r²SCAN", "program": "dft", "energy_above_hull_meV_per_atom": 6, "magnetic_order": "antiferromagnetic"}, "notes_on_the_results": {"notes": ["The direction of the lowest principal value lies 24° from the normal to b and c.", "The conductivity would be 19% higher without four-phonon scattering, and unchanged in the relaxation-time approximation.", "Our own correction for the longest sound waves, which phono3py's mesh samples poorly, gives 15% of the conductivity.", "The grains' walls are taken to scatter every phonon. The conductivity in grains includes 0.30 W/(m K) of tunnelling, which was calculated again with the walls' scattering added to the modes' widths. The values by axis within one grain include tunnelling.", "Tunnelling isn't calculated again for the mean values without four-phonon scattering and with one isotope of each element, but is held at 0.30 W/(m K).", "By the fitted force constants, the lowest optical mode at Γ is 55 cm⁻¹, with 92% of its kinetic energy on Cu (56% on Cu3 and 21% on Cu2); and the lowest mode of the waves that double the cell, at q = (0, 0, 1/2), is 43 cm⁻¹, with 45% of its kinetic energy on Cu (19% on Cu1 and 14% on Cu3), 39% on La (24% on La1 and 15% on La2) and 16% on S. A mode can be low because its atoms are heavy, so these shares needn't show which atom is held most loosely.", "At 300 K its phonons are strongly damped. Heat then also shifts their frequencies, which is left out, and can change the value by a third or more.", "A separate calculation of its harmonic spectrum, by frozen waves, found no imaginary mode at its own wavevectors.", "The remaining notes are on the crystal's structure and ground state.", "Without a U, the gap in r²SCAN of a compound with moments on an open d shell can be several times too narrow."]}, "run_times": {"this_property": ["Drawing of randomly displaced supercells: 5 s on 4 vCPUs (AMD EPYC).", "r²SCAN single point, 74 runs (spin-polarised): from 42 s (126 atoms, 2 k-points) to 8.2 min (210 atoms, 2×2×2 k-mesh) on 16 vCPUs (AMD EPYC), summing to 3.4 h.", "PBEsol+U single point, 2 runs (42 atoms, spin-polarised): 18 s (18 k-points) and 68 s (60 k-points) on 16 vCPUs (AMD EPYC).", "PBEsol+U relaxation (42 atoms, 18 k-points, spin-polarised, 6 steps): 62 s on 16 vCPUs (AMD EPYC).", "PBEsol+U single point with band energies, 3 runs (42 atoms, 60 k-points, spin-polarised): from 2.3 min (bands at 45 k-points) to 3.2 min (bands at 44 k-points) on 16 vCPUs (AMD EPYC), summing to 8.8 min.", "PBEsol+U DFPT permittivity and Born charges with their ground state (42 atoms, 3×3×3 k-mesh, spin-polarised): 75 min on 32 vCPUs (Intel Xeon).", "phono3py and FourPhonon, phonon Boltzmann transport with three-phonon scattering and randomly sampled four-phonon processes, after a fit of force constants to given forces (21 atoms, 245 three-phonon q-points): 15 min on 16 vCPUs (AMD EPYC).", "Together these used 101 vCPU-hours."]}}